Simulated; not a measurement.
{"formula": "Ba3Pd2Zn9", "space_group": "Immm", "property": "plasma frequency and Fermi velocity", "method": {"name": "r²SCAN", "program": "The DFT code and BoltzTraP2 26.3.1", "known_error": "In our tests on 28 metals, its plasma frequencies missed the measured ones by 13% in the median and were mostly too high, most of all in the magnets Fe and FeSn, at 1.7 and 2.6 times the measured."}, "notes": ["BoltzTraP2 interpolated the bands from 818 irreducible k-points. The sums over the Fermi surface are at 300 K, without spin–orbit coupling. The plasma frequency is Drude's, unscreened. All electrons are taken to have one mean free path λ, which isn't calculated. Correlations that make electrons heavier are left out."], "values": {"plasma_frequency_eV": 3.58, "rms_fermi_velocity_1e5_m_per_s": 5.08, "resistivity_times_mean_free_path_1e-16_ohm_m2": 21.0, "lowest_plasma_frequency_eV": 3.06, "highest_plasma_frequency_eV": 4.24, "resistivity_times_mean_free_path_along_best_axis_1e-16_ohm_m2": 15.8, "resistivity_times_mean_free_path_along_worst_axis_1e-16_ohm_m2": 27.6}, "structure": {"cell": {"a": 4.405, "b": 9.837, "c": 14.469}, "sites": [["Ba", "2a", 0, 0, 0], ["Ba", "4i", 0, 0, 0.2841], ["Pd", "4h", 0, 0.1662, 0.5], ["Zn", "2d", 0.5, 0, 0.5], ["Zn", "8l", 0, 0.2931, 0.1025], ["Zn", "8l", 0, 0.3343, 0.361]], "relaxed_in": "r²SCAN", "starting_structure": "a calculated one from the Alexandria database"}, "ground_state": {"method": "r²SCAN", "program": "dft", "energy_above_hull_meV_per_atom": 85, "magnetic_order": "none"}, "notes_on_the_results": {"notes": ["The plasma frequency is 4.24 eV along a, 3.35 along b and 3.06 along c, with a root mean square of 3.58. On their own k-mesh, these sums have 0.43 states per eV and atom at the Fermi level.", "The resistivity times λ is 15.8 × 10⁻¹⁶ Ω m² along a, 23.1 along b and 27.6 along c, with a harmonic mean of 21.0."]}, "run_times": {"this_property": ["r²SCAN single point with band energies, 7 runs (14 atoms, 135 k-points): from 9 s (bands at 54 k-points) to 69 s (bands at 818 k-points) on 16 vCPUs, summing to 3.5 min.", "BoltzTraP2, band interpolation and Boltzmann transport, 4 runs (14 atoms): from 3 s (7 bands, 54 irreducible k-points) to 10 s (8 bands, 818 irreducible k-points) on 4 vCPUs (AMD EPYC), summing to 21 s.", "Together these used 58 vCPU-minutes."]}}